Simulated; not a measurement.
{"property": "binding energies and charge levels of a defect pair", "host": "monoclinic ZrO₂", "formula": "ZrO2", "space_group": "P2_1/c", "defect": "Sr on a site of Zr next to an interstitial F", "symbol": "Sr_Zr–F_i", "method": "The defects' values and the gaps are calculated by DFT, and not measured. The main ones are the hybrid HSE06's, with PBE0's and r²SCAN's beside them where those were obtained. The program is the DFT code, a plane-wave PAW code, at 420 eV, with one mean-value k-point in each supercell. In every functional the cell is held at r²SCAN's lattice, and the host's sites and the distances between them are r²SCAN's. At each charge r²SCAN relaxed many starts in the small cell (sites, bonds made or broken, spins and random moves), and the best of those in the main cell. HSE06 then relaxed the best few at the charges that might be stable, with further starts where a carrier might settle on one atom. PBE0, whose gap is wider, relaxed HSE06's lowest states again. Charged cells have Kumagai and Oba's correction (Phys. Rev. B 89, 195205), by our own code, with the static permittivity. Band edges are the perfect crystal's in the same functional, a hybrid's from a coarse mesh plus r²SCAN's change to a fine one, and they aren't shifted to the measured gap. As a check of the size, r²SCAN's lowest structures were relaxed again in the large cell. There is no spin–orbit coupling, dispersion term or vibrational energy. Each run's spin is collinear and fixed. Open shells with no net spin were tried only on dangling bonds in a covalent crystal, or where some moments had turned over by themselves. Holes on separate anions were mostly tried only with parallel spins, so their net spin is undecided.", "known_error": "Against 60 measured levels of pairs, most of them in Si and none a deep one in an oxide, this method's HSE06 missed by 0.09 eV on average and by at most 0.42, so close levels or spins may be in the wrong order, and 14 of the 60 came out metastable or at or beyond a band's edge. Against 18 measured binding energies HSE06 missed by 0.21 eV on average and by at most 0.74, nearly always binding too strongly. Other functionals' values weren't checked against measurements. Levels in wide-gap oxides and nitrides are probably less sure, since they move with the share of exact exchange. The large cell moved about 95% of r²SCAN's levels and bindings by 0.09 eV or less, though it tends to move a layered host's further. Searching 61 defects again, with three times the random moves, found a lower state in HSE06 for 5 of them, by 0.2 to 0.5 eV, and at 7 of 183 stable charges.", "definitions": "The two parts are nearest neighbours of their kinds of site, and an interstitial lies beside its partner or on an atom beside it. A binding energy is the separate parts' energy less the pair's, so it's positive where they attract. At a fixed charge the parts share it in the cheapest way that their counted states allow, which may leave a hole (h⁺) or an electron (e⁻) to the crystal. At a given Fermi level each has its own stable charge, and electrons come and go at that level. A neutral defect is the lowest of its neutral state and its charged ones with their carriers given to the crystal, at the band's edge or self-trapped. Each charge has the lowest sites, shape and spin that were found for it, so a level may join states on unlike sites. Levels are thermodynamic. Stable charges, structures and unlabelled values are HSE06's. A level at or just beyond an edge is of a localised state, and may lie inside the real gap, above all where HSE06's is too narrow. Another functional's values are for the same charges, from its own valence band, and may lie outside its own gap. They're left out where no such state was obtained in it, or its lowest isn't counted. A state isn't counted if a carrier has over 30% of its weight spread on the far half of the atoms, so shallow, hydrogen-like levels are missing, and such a donor or acceptor shows as charged across the gap. Nor is one in which the host breaks down at an extreme charge, by joining its anions with more holes than the parts bring or by further atoms leaving their sites, though most that have a milder charge's shape do count, as do most pairs with v_O at +2. Such states weren't searched in full. A state's energy is its cell's less the perfect cell's, with its electrons exchanged at the valence band's top and no reservoir for its atoms. Its nearest atoms are in Å from its middle. An atom's moment is the spin in its share of the cell, which can be a neighbour's dangling bond's. A small v is a vacancy.", "notes_with_values_in_HSE06_unless_they_name_another_method": ["Some of these results are doubtful; see the notes after them."], "band_gap_eV": {"HSE06": 5.21, "PBE0": 5.97, "r2SCAN": 4.16}, "binding_energies": {"at_fixed_charge": [{"reaction": "Sr_Zr(0) + F_i(0) → Sr_Zr–F_i(0)", "binding_eV": {"HSE06": 1.67, "PBE0": 1.67, "r2SCAN": 1.66, "r2SCAN_in_the_large_cell": 1.63}}, {"reaction": "Sr_Zr(0) + F_i(-1) → Sr_Zr–F_i(-1)", "binding_eV": {"HSE06": 2.28, "PBE0": 2.27, "r2SCAN": 2.17, "r2SCAN_in_the_large_cell": 2.15}}, {"reaction": "Sr_Zr(-2) + F_i(-1) → Sr_Zr–F_i(-3)", "binding_eV": {"HSE06": 0.35, "PBE0": 0.35, "r2SCAN": 0.37, "r2SCAN_in_the_large_cell": 0.38}}], "by_fermi_level_in_HSE06": [{"fermi_level": "the host's own trapped hole's", "reaction": "Sr_Zr(+2) + F_i(+1) + 3 e⁻ → Sr_Zr–F_i(0)", "binding_eV": {"HSE06": 0.97}}, {"fermi_level": "mid-gap", "reaction": "Sr_Zr(-2) + F_i(-1) → Sr_Zr–F_i(-3)", "binding_eV": {"HSE06": 0.35}}, {"fermi_level": "the conduction band's bottom", "reaction": "Sr_Zr(-2) + F_i(-1) → Sr_Zr–F_i(-3)", "binding_eV": {"HSE06": 0.35}}], "between_neutral_defects_in_HSE06": {"binding_eV": {"HSE06": 1.67}, "with_their_carriers_in_the_crystal": []}}, "stable_charges_in_HSE06": [0, -1, -3], "charge_transition_levels": [{"transition": "(0/-1)", "above_valence_band_eV": {"HSE06": 0.69, "PBE0": 1.08, "r2SCAN": 0.14, "r2SCAN_in_the_large_cell": 0.14}, "below_conduction_band_in_HSE06_eV": 4.52}, {"transition": "(-1/-3)", "above_valence_band_eV": {"HSE06": 2.24, "PBE0": 2.62, "r2SCAN": 1.42, "r2SCAN_in_the_large_cell": 1.42}, "below_conduction_band_in_HSE06_eV": 2.96}], "levels_of_metastable_charges_between": [{"transition": "(-1/-2)", "above_valence_band_eV": {"HSE06": 2.69, "r2SCAN": 1.71}, "below_conduction_band_in_HSE06_eV": 2.52}, {"transition": "(-2/-3)", "above_valence_band_eV": {"HSE06": 1.79, "r2SCAN": 1.12}, "below_conduction_band_in_HSE06_eV": 3.41}], "parts_alone": {"Sr_Zr": {"stable_charges_in_HSE06": [2, 0, -2], "charge_transition_levels": [{"transition": "(+2/0)", "above_valence_band_eV": {"HSE06": 0.35, "PBE0": 0.72}, "below_conduction_band_in_HSE06_eV": 4.86}, {"transition": "(0/-2)", "above_valence_band_eV": {"HSE06": 1.28, "PBE0": 1.67, "r2SCAN": 0.52, "r2SCAN_in_the_large_cell": 0.53}, "below_conduction_band_in_HSE06_eV": 3.93}], "levels_of_metastable_charges_between": [{"transition": "(+2/+1)", "above_valence_band_eV": {"HSE06": 0.53, "PBE0": 0.91}, "below_conduction_band_in_HSE06_eV": 4.68}, {"transition": "(+1/0)", "above_valence_band_eV": {"HSE06": 0.17, "PBE0": 0.54, "r2SCAN": -0.39, "r2SCAN_in_the_large_cell": -0.35}, "below_conduction_band_in_HSE06_eV": 5.03}, {"transition": "(0/-1)", "above_valence_band_eV": {"HSE06": 1.52, "PBE0": 1.9, "r2SCAN": 0.61, "r2SCAN_in_the_large_cell": 0.63}, "below_conduction_band_in_HSE06_eV": 3.69}, {"transition": "(-1/-2)", "above_valence_band_eV": {"HSE06": 1.05, "PBE0": 1.43, "r2SCAN": 0.42, "r2SCAN_in_the_large_cell": 0.43}, "below_conduction_band_in_HSE06_eV": 4.16}]}, "F_i": {"stable_charges_in_HSE06": [1, 0, -1], "charge_transition_levels": [{"transition": "(+1/0)", "above_valence_band_eV": {"HSE06": 0.52, "PBE0": 0.9, "r2SCAN": -0.06, "r2SCAN_in_the_large_cell": -0.05}, "below_conduction_band_in_HSE06_eV": 4.69}, {"transition": "(0/-1)", "above_valence_band_eV": {"HSE06": 1.3, "PBE0": 1.68, "r2SCAN": 0.65, "r2SCAN_in_the_large_cell": 0.66}, "below_conduction_band_in_HSE06_eV": 3.91}]}}, "states": [{"method": "HSE06", "charge": 0, "stable_for_fermi_levels_eV": [0.0, 0.69], "net_spin_μB": 1, "structure": "One O lies between the sites, with 1 O at 1.31 Å, 3 Zr at 2.28 to 2.86 Å and 1 Sr at 3.06 Å. One Sr lies on a 7-fold site of Zr, with 1 F at 2.32 Å and 7 O at 2.32 to 3.06 Å. One F lies 0.71 Å from a 3-fold site of O, with 2 Zr at 2.13 to 2.35 Å, 1 Sr at 2.32 Å and 4 O at 2.40 to 2.62 Å. Its largest moments, in μB, are 0.52 on O and 0.41 on O.", "energy_eV": {"HSE06": -159.986}, "of_which_Kumagai_Oba_correction_eV": 0, "nearest_atoms": ["O -0.20 1.10 -1.24", "Sr 1.22 -0.88 0.60", "F -1.01 -0.23 0.64", "O 0.23 0.77 -2.43", "Zr -1.79 1.71 1.07", "Zr -1.45 -0.77 -1.61", "O 0.03 -2.73 1.33", "O 2.03 0.66 2.14", "O -2.89 0.58 -0.63", "O 0.31 -1.66 -1.48", "O 2.90 -2.18 -0.56", "O 2.46 -2.11 2.32", "O 2.51 0.74 -0.72", "Zr 1.88 2.20 -2.05", "O -0.96 1.01 2.94", "O -2.42 -2.17 -0.43", "O 0.54 3.62 -1.37", "O -3.30 0.51 2.02", "O 0.05 2.62 1.22", "O -2.26 0.49 -3.25", "O -2.81 -2.03 2.22"], "next_state_found": {"method": "HSE06", "higher_by_eV": {"HSE06": 0.04}, "net_spin_μB": 1, "structure": "One O lies between the sites, with 1 O at 1.44 Å, 2 Zr at 2.18 to 2.20 Å and 1 Sr at 2.63 Å. One F lies 0.75 Å from a 3-fold site of O, with 2 Zr at 2.13 to 2.17 Å, 1 Sr at 2.36 Å and 4 O at 2.37 to 2.65 Å. One Sr lies on a 7-fold site of Zr, with 7 O at 2.28 to 2.63 Å and 1 F at 2.36 Å. Its largest moments, in μB, are 0.84 on O."}}, {"method": "HSE06", "charge": -1, "stable_for_fermi_levels_eV": [0.69, 2.24], "net_spin_μB": 0, "structure": "One O lies between the sites, with 1 O at 1.44 Å, 2 Zr at 2.18 to 2.21 Å and 1 Sr at 2.65 Å. One F lies 0.78 Å from a 3-fold site of O, with 2 Zr at 2.12 to 2.20 Å, 1 Sr at 2.36 Å and 4 O at 2.38 to 2.62 Å. One Sr lies on a 7-fold site of Zr, with 7 O at 2.29 to 2.65 Å and 1 F at 2.36 Å.", "energy_eV": {"HSE06": -159.294}, "of_which_Kumagai_Oba_correction_eV": 0.028, "nearest_atoms": ["O 0.80 -0.09 -1.27", "F 0.38 -0.74 1.05", "Sr -1.18 0.83 0.23", "O 1.00 -1.15 -2.23", "Zr 1.76 -1.76 -0.20", "Zr 2.15 0.61 -2.83", "Zr 1.27 0.53 2.62", "O 0.02 2.62 -0.55", "O -2.06 -0.73 -1.29", "O -0.01 -0.91 3.39", "O -0.36 1.65 2.33", "O 2.79 -0.59 1.47", "O -2.91 2.14 1.37", "O -2.50 -0.75 1.58", "O -2.45 2.08 -1.50", "O 3.30 -0.58 -1.16", "O -0.04 -2.78 -0.53", "O 0.43 1.70 -3.18", "O 2.83 2.02 -1.38", "Zr -0.96 -2.18 -2.39"], "next_state_found": {"method": "HSE06", "higher_by_eV": {"HSE06": 0.13}, "net_spin_μB": 0, "structure": "One F lies 0.75 Å from a 3-fold site of O, with 2 Zr at 2.18 to 2.22 Å, 1 Sr at 2.32 Å and 7 O at 2.33 to 2.81 Å. One Sr lies on a 7-fold site of Zr, with 1 F at 2.32 Å and 7 O at 2.33 to 2.81 Å. One O lies between the sites, with 1 O at 1.45 Å, 3 Zr at 2.11 to 2.82 Å and 1 Sr at 2.81 Å."}}, {"method": "HSE06", "charge": -2, "stable_for_fermi_levels_eV": null, "net_spin_μB": 1, "structure": "One O lies between the sites, with 3 O at 2.04 to 2.63 Å, 2 Zr at 2.13 Å, 1 F at 2.43 Å and 1 Sr at 2.49 Å. One F lies 0.97 Å from a 3-fold site of O, with 2 Zr at 2.12 to 2.25 Å, 4 O at 2.33 to 2.56 Å and 1 Sr at 2.42 Å. One Sr lies on a 7-fold site of Zr, with 7 O at 2.31 to 2.50 Å and 1 F at 2.42 Å. Its largest moments, in μB, are 0.62 on O and 0.38 on O.", "energy_eV": {"HSE06": -156.603}, "of_which_Kumagai_Oba_correction_eV": 0.213}, {"method": "HSE06", "charge": -3, "stable_for_fermi_levels_eV": [2.24, 5.21], "net_spin_μB": 0, "structure": "One Sr lies on a 7-fold site of Zr, with 7 O at 2.32 to 2.52 Å and 1 F at 2.50 Å. One F lies between the sites, with 3 Zr at 2.22 to 2.81 Å, 8 O at 2.37 to 2.87 Å and 1 Sr at 2.50 Å. Those two atoms are 2.50 Å apart. Of the host's other atoms, these have drawn together: Zr–O from 3.75 to 2.88 Å.", "energy_eV": {"HSE06": -154.809}, "of_which_Kumagai_Oba_correction_eV": 0.551, "nearest_atoms": ["Sr 1.17 -0.15 -0.41", "F -1.17 0.15 0.41", "Zr -1.54 2.30 -0.04", "Zr -1.99 0.18 2.50", "O 0.17 -2.13 0.27", "O 2.08 1.39 1.11", "O -0.91 1.88 2.02", "O -2.80 -1.40 1.22", "O 0.42 -1.01 -2.51", "O -0.28 1.54 -1.35", "O -3.27 1.25 0.96", "O 2.59 1.41 -1.76", "O 2.98 -1.47 -1.56", "O 2.53 -1.41 1.30", "O -2.29 -1.43 -1.45", "O -0.28 -0.93 2.84", "Zr -3.81 -0.28 -0.45", "O -2.80 1.23 -1.69"], "next_state_found": {"method": "HSE06", "higher_by_eV": {"HSE06": 0.25}, "net_spin_μB": 0, "structure": "One F lies between the sites, with 3 Zr at 2.21 to 2.82 Å, 6 O at 2.34 to 2.81 Å and 1 Sr at 2.60 Å. One Sr lies on a 7-fold site of Zr, with 7 O at 2.34 to 2.52 Å and 1 F at 2.60 Å. Those two atoms are 2.60 Å apart. Of the host's other atoms, these have drawn together: Zr–O from 3.61 to 2.84 Å."}}], "search": {"charges_tried": [-5, -4, -3, -2, -1, 0, 1], "r2SCAN_relaxations_in_the_small_cell": 475, "r2SCAN_relaxations_in_the_main_cell": 42, "HSE06_relaxations": 28}, "host_crystal": {"lattice": "relaxed in r²SCAN", "primitive_cell_Å": ["5.1540 0.0000 -0.0098", "0.0000 5.2256 0.0000", "-0.8618 0.0000 5.2606"], "atoms_Å": ["Zr 0.9036 0.2201 1.5249", "Zr 3.3885 5.0055 3.7259", "Zr 3.8195 2.8328 1.0956", "Zr 0.4727 2.3927 4.1552", "O -0.1904 3.8812 2.7459", "O 4.4826 1.3444 2.5049", "O 4.0516 1.2684 5.1352", "O 0.2405 3.9572 0.1156", "O 1.6574 0.8734 3.4432", "O 2.6348 4.3522 1.8076", "O 2.2039 3.4861 4.4379", "O 2.0883 1.7394 0.8129"], "static_permittivity_in_r2SCAN_xx_yy_zz": [22.5, 21.0, 16.8], "supercells": {"small": {"atoms": 72, "nearest_image_Å": 9.6}, "main": {"atoms": 144, "nearest_image_Å": 12.5, "matrix": [[-1, -2, -1], [1, -2, 1], [-2, 1, 1]], "k_point": [0.23, -0.23, 0.208]}, "large": {"atoms": 288, "nearest_image_Å": 16}}}, "notes_on_the_results": {"notes_with_values_in_HSE06_unless_they_name_another_method": ["Sr_Zr–F_i(0) is metastable: in r²SCAN the same atoms are 0.15 eV lower as another defect, which isn't counted and wasn't itself searched. There: One F lies 0.56 Å from a 3-fold site of O, with 2 Zr at 2.15 to 2.22 Å, 1 Sr at 2.30 Å and 4 O at 2.36 to 2.64 Å. One Sr lies on a 7-fold site of Zr, with 1 F at 2.30 Å and 6 O at 2.31 to 2.45 Å. One O lies between the sites, with 1 O at 1.39 Å and 3 Zr at 2.30 to 2.87 Å. Its largest moments, in μB, are 0.42 on O, 0.22 on O and 0.19 on O.", "Sr_Zr–F_i(0) has more of the host's atoms off their sites than at -3, so its further carriers may be held by the rearranged host as much as by the defect.", "Sr_Zr–F_i(-1) is metastable: in r²SCAN the same atoms are 0.14 eV lower as another defect, which isn't counted and wasn't itself searched. There: One Sr lies on a 7-fold site of Zr, with 7 O at 2.28 to 2.51 Å and 1 F at 2.32 Å. One F lies on a 3-fold site of O, with 2 Zr at 2.09 to 2.19 Å, 1 Sr at 2.32 Å and 4 O at 2.44 to 2.70 Å. One O lies 0.82 Å from a 3-fold site of O, with 1 O at 1.47 Å, 2 Zr at 2.19 to 2.28 Å and 1 Sr at 2.51 Å.", "Sr_Zr–F_i(-1) has more of the host's atoms off their sites than at -3, so its further carriers may be held by the rearranged host as much as by the defect.", "In r²SCAN, at some Fermi levels, the atoms of Sr_Zr–F_i are lower as another defect of charge +1, which isn't counted. There: One O lies between the sites, with 2 O at 1.42 to 1.49 Å, 2 Zr at 2.27 to 2.79 Å and 1 Sr at 3.06 Å. One F lies on a 3-fold site of O, with 2 Zr at 2.09 to 2.22 Å, 1 Sr at 2.31 Å and 3 O at 2.44 to 2.68 Å. One Sr lies on a 7-fold site of Zr, with 7 O at 2.29 to 3.06 Å and 1 F at 2.31 Å.", "Sr_Zr–F_i(+1) has a state in which atoms of the host have joined or left their sites to take the further holes, which isn't counted. It would lie under the less positive charges for a Fermi level below 1.01 eV.", "Sr_Zr(+2) has more bonds between the host's anions than at -2, so its further holes may be held by the rearranged host as much as by the defect.", "Sr_Zr(0) has more of the host's atoms off their sites than at -2, so its further carriers may be held by the rearranged host as much as by the defect.", "Sr_Zr(+1) has a state in which atoms of the host have joined or left their sites to take the further holes, which isn't counted. It would lie under the less positive charges for a Fermi level below 0.81 eV.", "Sr_Zr(+2) has a state in which atoms of the host have joined or left their sites to take the further holes, which isn't counted. It would lie under the less positive charges for a Fermi level below 0.77 eV. The state that is given lies 0.84 eV above it.", "F_i(+1) is metastable: in r²SCAN the same atoms are 1.61 eV lower as another defect, which isn't counted and wasn't itself searched. There: One F lies on a 3-fold site of O, with 3 Zr at 2.17 to 2.27 Å and 5 O at 2.39 to 2.73 Å. One O lies 0.77 Å from a 3-fold site of O, with 1 O at 1.47 Å and 3 Zr at 2.17 to 2.36 Å. Those two atoms are 2.39 Å apart.", "F_i(+1) is metastable: in HSE06 the same atoms are 0.39 eV lower as another defect, which isn't counted and wasn't itself searched. There: One O lies between the sites, with 3 O at 2.06 to 2.31 Å, 3 Zr at 2.28 to 2.73 Å and 1 F at 2.39 Å. One F lies on a 3-fold site of O, with 3 Zr at 2.18 to 2.28 Å and 5 O at 2.39 to 2.70 Å. Those two atoms are 2.39 Å apart. Its largest moments, in μB, are 1.18 on O, 0.43 on O, 0.29 on O and 0.10 on O.", "F_i(0) has more of the host's atoms off their sites than at -1, so its further carriers may be held by the rearranged host as much as by the defect.", "In r²SCAN, at some Fermi levels, the atoms of F_i are lower as another defect of charge +1, which isn't counted. There: One F lies on a 3-fold site of O, with 3 Zr at 2.17 to 2.27 Å and 5 O at 2.39 to 2.73 Å. One O lies 0.77 Å from a 3-fold site of O, with 1 O at 1.47 Å and 3 Zr at 2.17 to 2.36 Å. Those two atoms are 2.39 Å apart.", "In HSE06 the host traps a hole by itself, 0.17 eV from the band's edge, so a further one that a defect holds no more than 0.05 eV deeper isn't counted."]}, "run_times": ["search of many r²SCAN relaxations, four at a time, in the small cell, 11 runs (72 to 73 atoms): 766 to 2,181 s each on 16 vCPUs (AMD EPYC, Intel Xeon).", "r²SCAN relaxation, in the main cell, 43 runs: 39 to 326 s each on 8 vCPUs (AMD EPYC, Intel Xeon).", "HSE06 band edges, in the primitive cell (12 atoms): 15 s on 32 vCPUs (AMD EPYC).", "r²SCAN band edges, in the primitive cell, 2 runs (12 atoms): 4 to 33 s each on 32 vCPUs (AMD EPYC).", "HSE06 relaxation, in the main cell, 29 runs: 6 to 39 s each on one H100.", "r²SCAN relaxation, in the large cell, 4 runs: 4 to 12 s each on one H100.", "PBE0 relaxation, in the main cell, 4 runs: 5 to 14 s each on one H100.", "PBE0 band edges, in the primitive cell (12 atoms): 13 s on 32 vCPUs (AMD EPYC)."]}